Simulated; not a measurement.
{"formula": "Zr6Zn23Si", "space_group": "Fm-3m", "property": "electric field gradients and quadrupole couplings", "method": {"name": "r²SCAN", "program": "dft", "known_error": "In our tests on 74 crystals, 83 quadrupole couplings of various elements lay typically 10% from the measured ones, and within 25% four times in five, though small ones can be far off."}, "notes": ["The gradients are for atoms at rest. Vzz is the tensor's principal value of largest size. A coupling is the size of eQVzz/h, for the isotope's tabulated quadrupole moment Q (Stone, IAEA, INDC(NDS)-0833, 2021). A site's number counts its element's sites in the structure's order."], "caution": "Some of these results are doubtful; see the notes after them.", "values": {"sites": {"Zr": {"Vzz_1e21_V_per_m2": 2.01, "asymmetry": 0.0, "isotope": "91Zr", "quadrupole_coupling_size_MHz": 8.55, "highest_NQR_line_MHz": 2.57}, "Zn1": {"Vzz_1e21_V_per_m2": 0.0}, "Zn2": {"Vzz_1e21_V_per_m2": -3.91, "asymmetry": 0.46, "Vzz_axis": "along ⟨110⟩", "isotope": "67Zn", "quadrupole_coupling_size_MHz": 11.5, "highest_NQR_line_MHz": 3.34}, "Zn3": {"Vzz_1e21_V_per_m2": 0.77, "asymmetry": 0.0, "Vzz_axis": "along ⟨111⟩ (towards a neighbouring Zn)", "isotope": "67Zn", "quadrupole_coupling_size_MHz": 2.27, "highest_NQR_line_MHz": 0.681}, "Zn4": {"Vzz_1e21_V_per_m2": 2.55, "asymmetry": 0.0, "Vzz_axis": "along ⟨111⟩", "isotope": "67Zn", "quadrupole_coupling_size_MHz": 7.53, "highest_NQR_line_MHz": 2.26}, "Si": {"Vzz_1e21_V_per_m2": 0.0}}}, "structure": {"cell": {"a": 12.271}, "sites": [["Zr", "24e", 0.2885, 0, 0], ["Zn", "4a", 0, 0, 0], ["Zn", "24d", 0, 0.25, 0.25], ["Zn", "32f", 0.1238, 0.1238, 0.1238], ["Zn", "32f", 0.3341, 0.3341, 0.3341], ["Si", "4b", 0.5, 0.5, 0.5]], "relaxed_in": "r²SCAN", "starting_structure": "a calculated one from the Materials Project"}, "ground_state": {"method": "r²SCAN", "program": "dft", "energy_above_hull_meV_per_atom": 0, "magnetic_order": "none"}, "notes_on_the_results": {"notes": ["At Zr, a coarser mesh of k-points may change the gradient by up to a quarter, or by 0.04 × 10²¹ V/m² where it is small."]}, "run_times": {"this_property": ["r²SCAN single point with electric field gradients (30 atoms, 6×6×6 k-mesh): 9 s on 16 vCPUs (AMD EPYC).", "r²SCAN single point with electric field gradients (30 atoms, 5×5×5 k-mesh): 23 s on 4 vCPUs (Intel Xeon).", "Together these used 3.9 vCPU-minutes."]}}